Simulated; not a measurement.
{"formula": "Er2Ti2O7", "space_group": "Fd-3m", "property": "lattice thermal conductivity", "of": {"temperature_K": 600}, "method": {"name": "the phonons' Boltzmann equation with three-phonon, four-phonon and isotope scattering, and wave-like tunnelling between branches, on forces from r²SCAN", "program": "Our DFT code, phono3py 4.13 and FourPhonon 1.3, with our own scripts for the force constants", "known_error": "In our tests near 300 K, some in PBEsol, crystals that were too anharmonic for this method or had imaginary modes came out at 0.3 to 4 times the measured value."}, "notes": ["The crystal is taken as perfectly ordered, and any mixing of its elements on one kind of site, as in a solid solution, would usually lower the conductivity, and greatly if their masses differ widely.", "Wavevectors q are in the reciprocal axes of the conventional cell.", "Our tests of these vibrations against measurement had no crystal with a partly filled 4f shell in the core.", "The remaining notes are on the crystal's structure and ground state.", "Er is calculated as trivalent, with its 4f electrons held in the core, so their moment and levels are left out. Its PAW file is pslibrary's, regenerated with an added f projector that was set by agreement with VASP.", "The gap in r²SCAN is usually too narrow, but the 4f levels that are left out, above all Pr's and Tb's, can really lie inside a wide gap, and make the real one narrower still."], "caution": "Some of these results are doubtful; see the notes after them.", "values": {"conductivity_W_per_m_K": null}, "structure": {"origin_choice": 2, "cell": {"a": 10.027}, "sites": [["Er", "16c", 0, 0, 0], ["Ti", "16d", 0.5, 0.5, 0.5], ["O", "8a", 0.125, 0.125, 0.125], ["O", "48f", 0.4185, 0.125, 0.125]], "relaxed_in": "r²SCAN", "starting_structure": "a calculated one from the Materials Project"}, "ground_state": {"method": "r²SCAN", "program": "our DFT code", "energy_above_hull_meV_per_atom": 0, "magnetic_order_without_4f_moments": "none"}, "notes_on_the_results": {"notes": ["The conductivity isn't settled, since at 600 K the calculated widths of its phonons are on average 48.5% of their frequencies, counting none as over 100%, and we trust this perturbation theory only up to 8%. Without four-phonon scattering, whose calculated rates are unsure once they are so high, the mean width would be 28.1%. The fitted force constants give no imaginary phonon.", "The solution itself came to 1.56 W/(m K), as a mean over directions. That and the figures below may be far off, and count as no values. In our tests, crystals that were too anharmonic mostly came out at 0.4 to 0.9 times their measured conductivities, but CuI at 4 times. The force constants were fitted to the forces in 32 randomly displaced supercells, with Born charges found by perturbation theory in our DFT code with r²SCAN.", "The heat capacity is 3.36 MJ/(m³ K). In displacements as large as classical thermal motion's, the cubic forces are 19% of the harmonic ones. The strongest bonds set that figure, which says little of a loosely held atom. Over all the modes, most of which carry little heat, the phonons' widths are on average 48.5% of their frequencies, and would be 28.1% without four-phonon scattering. Four-phonon collisions make 35% of the scattering of those that carry the heat.", "Half of the heat is carried by phonons below 178 cm⁻¹, and nine tenths below 488, in a spectrum that reaches 819. Half is carried by free paths of over 0.17 nm, in modes that hold 5.9% of the heat capacity. Half is carried by phonons that are faster than 2.8 km/s, and half by those that live longer than 0.06 ps. These medians follow whichever modes still carry the heat, so more scattering can raise them.", "By frequency, in steps of 100 cm⁻¹ from zero, the shares of the heat are 12, 43, 10, 13, 13 and 4%, with 5% above 600. By branch, counted from the lowest at each wavevector, the first 6 carry 1, 0, 1, 2, 3 and 4%, and the other 60 together 90%.", "These are the 8 modes with the largest shares of the heat on this mesh of 343 wavevectors, each with its number of equivalent wavevectors, its frequency, speed and lifetime, and their joint share: branch 12 at q = (3/7, 3/7, 1/7), ×24, 121 cm⁻¹, 6.9 km/s, 0.09 ps, 3.0%; branch 12 at q = (4/7, 4/7, 2/7), ×24, 121 cm⁻¹, 7.0 km/s, 0.08 ps, 2.9%; branch 6 at q = (1/7, 1/7, 1/7), ×8, 51 cm⁻¹, 4.9 km/s, 0.30 ps, 2.8%; branch 13 at q = (4/7, 4/7, 2/7), ×24, 126 cm⁻¹, 5.9 km/s, 0.08 ps, 2.0%; branch 13 at q = (3/7, 1/7, 1/7), ×24, 119 cm⁻¹, 5.9 km/s, 0.08 ps, 1.9%; branch 13 at q = (4/7, 2/7, 2/7), ×24, 124 cm⁻¹, 5.6 km/s, 0.08 ps, 1.8%; branch 12 at q = (4/7, 2/7, 2/7), ×24, 120 cm⁻¹, 5.7 km/s, 0.07 ps, 1.7%; branch 14 at q = (3/7, 1/7, 1/7), ×24, 122 cm⁻¹, 4.5 km/s, 0.09 ps, 1.5%. The modes nearest Γ also stand for the longer waves that the mesh misses, so their shares, and those of the lowest frequencies, depend on the mesh. The four-phonon rates are sampled at random, so the lifetime and share of a mode that is scattered mostly that way can be far off.", "It would be 9% higher without four-phonon scattering, the same with one isotope of each element, and the same by relaxation times, which treat every collision as resisting the flow. Tunnelling between modes gives 88% of it, or 1.4 W/(m K), which is left out of the shares of the heat above. In grains of 100 nm, whose walls scatter every phonon, it is 1.56 W/(m K), or 100% as much. That includes 1.4 W/(m K) of tunnelling, which was calculated again with the walls' scattering added to the modes' widths. Of the heat in those grains, tunnelling aside, half is carried below 178 cm⁻¹ and nine tenths below 488, and the lowest three branches carry 2%. Tunnelling isn't calculated again for the mean values without four-phonon scattering and with one isotope of each element, but is held at 1.4 W/(m K).", "By the fitted force constants, the lowest optical mode at Γ is 22 cm⁻¹, with 97% of its kinetic energy on Er; and the lowest mode of the waves that double the cell, at L, is 25 cm⁻¹, moving the atoms mostly across the wavevector, with 100% of its kinetic energy on Er. Under 40 cm⁻¹ the fit can be off by tens of cm⁻¹, and can hide a weak instability. A mode can be low because its atoms are heavy, so these shares needn't show which atom is held most loosely.", "At 600 K its phonons are strongly damped. Heat then also shifts their frequencies, which is left out, and can change the value by a third or more. The 4f levels of Er, which scatter phonons and hold heat in a real crystal, are left out.", "A separate calculation of its harmonic spectrum, by frozen waves, found no imaginary mode at its own wavevectors.", "The remaining notes are on the crystal's structure and ground state.", "Learned potentials relaxed some other structures of this formula and put them higher, and DFT didn't calculate them, so one may still be lower."]}, "run_times": {"this_property": ["Drawing of randomly displaced supercells: 2 s on 4 vCPUs (AMD EPYC).", "Our DFT code, r²SCAN single point, 24 runs: from 9 s (110 atoms, 2 k-points) to 33 s (110 atoms, 2×2×2 k-mesh) on 16 vCPUs (AMD EPYC), summing to 6.1 min.", "Our DFT code, r²SCAN single point, 12 runs: from 20 s (66 atoms, 4 k-points) to 24 s (88 atoms, 2 k-points) on 4 vCPUs (AMD EPYC), summing to 4.5 min.", "Our DFT code, r²SCAN DFPT permittivity and Born charges with their ground state (22 atoms, 4×4×4 k-mesh, 6×6×6 k-mesh for the field's response in a reduced basis): 2.3 min on 16 vCPUs (AMD EPYC).", "phono3py and FourPhonon, phonon Boltzmann transport with three-phonon scattering and randomly sampled four-phonon processes, after a fit of force constants to given forces (22 atoms, 343 three-phonon q-points): 91 s on 16 vCPUs (AMD EPYC).", "Together these used 3.0 vCPU-hours."]}}